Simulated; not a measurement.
{"formula": "La4C2Br5", "space_group": "Immm", "property": "Bader charges", "method": {"name": "r²SCAN+rVV10, with Bader's analysis of the density", "program": "our DFT code", "known_error": "In our tests on over 100 crystals, our DFT code's and VASP's mean charges of an element differed by 0.01 e in the median, and by about 0.3 e at most, in perchlorates, where our DFT code's match a calculation with all the electrons."}, "notes": ["A Bader charge is not an oxidation state: in a salt it's usually smaller, and in an alloy it also counts how the atoms share the space.", "Our own script averages the atoms' charges, and gives any maximum of the density on a bond between two like atoms of a non-metal or metalloid to those atoms.", "Electrons between the atoms, as in an electride, count as an atom's unless the density has a maximum there."], "values": {"mean_charges_e": {"La": 1.66, "C": -1.4, "Br": -0.77}, "mean_basin_volumes_Å3": {"La": 23.1, "C": 15.6, "Br": 35.1}}, "structure": {"cell": {"a": 3.989, "b": 8.294, "c": 18.1}, "sites": [["La", "4g", 0, 0.2949, 0], ["La", "4i", 0, 0, 0.3329], ["C", "4i", 0, 0, 0.4607], ["Br", "2b", 0, 0.5, 0.5], ["Br", "8l", 0, 0.2184, 0.1661]], "relaxed_in": "r²SCAN+rVV10", "starting_structure": "a calculated one from the Materials Project"}, "ground_state": {"method": "r²SCAN+rVV10", "program": "our DFT code", "energy_above_hull_meV_per_atom": 0, "magnetic_order": "none"}, "notes_on_the_results": {"notes": ["The remaining notes are on the crystal's structure and ground state.", "An estimate puts this formula's other structure higher. It rests on a stored DFT result in our DFT code's r²SCAN, shifted by a fit to the scale of our DFT code's r²SCAN+rVV10. Only the shift depends on a structure that a learned potential relaxed."]}, "run_times": {"this_property": ["Our DFT code, r²SCAN+rVV10 single point with Bader charges (11 atoms, 320 k-points): 15 s on 16 vCPUs (AMD EPYC)."]}}